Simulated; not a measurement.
{"formula": "ZrSnGe2O7", "space_group": "C2", "property": "Raman spectrum", "method": {"name": "harmonic modes at Γ, from force constants, Born charges and Raman tensors by perturbation theory in r²SCAN, with Placzek's formula for a powder's areas at 532 nm and 300 K, off resonance", "program": "The DFT code, with our own scripts for the modes, their symmetries and their areas", "known_error": "In our tests on 40 insulators, half of 110 measured Raman lines were met within 1.4%, and nine in ten within 7%; none of those crystals had an imaginary mode at Γ."}, "notes": ["Strongest means of largest area. Widths aren't calculated, and a narrow line may stand taller.", "A mode whose frequency is imaginary or zero has no Raman strength.", "Only a few kinds of bond are examined in naming a mode's motion, so it may also stretch others.", "A negative frequency is an imaginary one.", "Stability away from Γ wasn't calculated.", "The values leave out spin–orbit coupling.", "The remaining notes are on the crystal's structure and ground state.", "The gap in r²SCAN is typically 20 to 30% too narrow, by our tests."], "caution": "Some of these results are doubtful; see the notes after them.", "structure": {"cell": {"a": 7.2, "b": 8.723, "c": 4.869, "beta": 100.3}, "sites": [["Zr", "2a", 0, 0, 0], ["Sn", "2a", 0, 0.4004, 0], ["Ge", "4c", 0.2196, 0.6837, 0.432], ["O", "2b", 0, 0.6179, 0.5], ["O", "4c", 0.1255, 0.1995, 0.2478], ["O", "4c", 0.1892, 0.849, 0.2248], ["O", "4c", 0.1984, 0.0336, 0.7517]], "relaxed_in": "r²SCAN", "starting_structure": "a calculated one from the Open Quantum Materials Database"}, "values": {"lines_allowed_by_symmetry": 30, "strongest_line_cm-1": null, "strongest_line_percent_of_area": null, "strongest_line_efficiency_1e-9_per_cm_per_sr": null, "total_efficiency_1e-9_per_cm_per_sr": null, "lines": [{"frequency_cm-1": -41, "symmetry": "B", "area_percent_of_strongest": null, "kinetic_energy_and_motion": "Sn 50%, O 38%"}, {"frequency_cm-1": 80, "symmetry": "B", "area_percent_of_strongest": null, "kinetic_energy_and_motion": "Sn 39%, O 36%, Zr 20%"}, {"frequency_cm-1": 100, "symmetry": "B", "area_percent_of_strongest": null, "kinetic_energy_and_motion": "O 47%, Sn 41%"}, {"frequency_cm-1": 137, "symmetry": "A", "area_percent_of_strongest": null, "kinetic_energy_and_motion": "O 68%, Ge 23%; bends Ge₂O₇ groups"}, {"frequency_cm-1": 141, "symmetry": "A", "area_percent_of_strongest": null, "kinetic_energy_and_motion": "Sn 57%, Ge 19%"}, {"frequency_cm-1": 147, "symmetry": "B", "area_percent_of_strongest": null, "kinetic_energy_and_motion": "Ge 47%, O 36%; turns Ge₂O₇ groups"}, {"frequency_cm-1": 165, "symmetry": "A", "area_percent_of_strongest": null, "kinetic_energy_and_motion": "O 72%, Ge 22%; turns Ge₂O₇ groups"}, {"frequency_cm-1": 203, "symmetry": "A", "area_percent_of_strongest": null, "kinetic_energy_and_motion": "O 63%, Zr 20%, Ge 16%; bends Ge₂O₇ groups"}, {"frequency_cm-1": 208, "symmetry": "B", "area_percent_of_strongest": null, "kinetic_energy_and_motion": "O 53%, Zr 33%"}, {"frequency_cm-1": 237, "symmetry": "B", "area_percent_of_strongest": null, "kinetic_energy_and_motion": "O 71%, Zr 18%"}, {"frequency_cm-1": 258, "symmetry": "B", "area_percent_of_strongest": null, "kinetic_energy_and_motion": "O 60%, Zr 21%, Ge 19%; bends Ge₂O₇ groups"}, {"frequency_cm-1": 278, "symmetry": "B", "area_percent_of_strongest": null, "kinetic_energy_and_motion": "O 82%; bends Ge₂O₇ groups"}, {"frequency_cm-1": 287, "symmetry": "A", "area_percent_of_strongest": null, "kinetic_energy_and_motion": "O 85%; bends Ge₂O₇ groups"}, {"frequency_cm-1": 291, "symmetry": "A", "area_percent_of_strongest": null, "kinetic_energy_and_motion": "O 35%, Zr 32%, Ge 30%"}, {"frequency_cm-1": 313, "symmetry": "B", "area_percent_of_strongest": null, "kinetic_energy_and_motion": "O 70%, Ge 17%; bends Ge₂O₇ groups"}, {"frequency_cm-1": 326, "symmetry": "B", "area_percent_of_strongest": null, "kinetic_energy_and_motion": "O 49%, Ge 28%, Zr 22%"}, {"frequency_cm-1": 327, "symmetry": "A", "area_percent_of_strongest": null, "kinetic_energy_and_motion": "O 64%, Ge 35%; bends Ge₂O₇ groups"}, {"frequency_cm-1": 363, "symmetry": "A", "area_percent_of_strongest": null, "kinetic_energy_and_motion": "O 96%; bends Ge₂O₇ groups"}, {"frequency_cm-1": 378, "symmetry": "B", "area_percent_of_strongest": null, "kinetic_energy_and_motion": "O 82%; bends Ge₂O₇ groups"}, {"frequency_cm-1": 381, "symmetry": "A", "area_percent_of_strongest": null, "kinetic_energy_and_motion": "O 61%, Ge 33%; bends Ge₂O₇ groups"}, {"frequency_cm-1": 437, "symmetry": "A", "area_percent_of_strongest": null, "kinetic_energy_and_motion": "O 52%, Ge 48%; stretches Ge–O symmetrically"}, {"frequency_cm-1": 449, "symmetry": "B", "area_percent_of_strongest": null, "kinetic_energy_and_motion": "O 67%, Ge 20%; bends Ge₂O₇ groups"}, {"frequency_cm-1": 487, "symmetry": "A", "area_percent_of_strongest": null, "kinetic_energy_and_motion": "O 95%; bends Ge₂O₇ groups"}, {"frequency_cm-1": 695, "symmetry": "B", "area_percent_of_strongest": null, "kinetic_energy_and_motion": "O 84%, Ge 16%; stretches Ge–O antisymmetrically"}, {"frequency_cm-1": 735, "symmetry": "A", "area_percent_of_strongest": null, "kinetic_energy_and_motion": "O 88%; stretches Ge–O antisymmetrically"}, {"frequency_cm-1": 735, "symmetry": "B", "area_percent_of_strongest": null, "kinetic_energy_and_motion": "O 87%; stretches Ge–O antisymmetrically"}, {"frequency_cm-1": 743, "symmetry": "A", "area_percent_of_strongest": null, "kinetic_energy_and_motion": "O 88%; stretches Ge–O antisymmetrically"}, {"frequency_cm-1": 753, "symmetry": "B", "area_percent_of_strongest": null, "kinetic_energy_and_motion": "O 93%; stretches Ge–O"}, {"frequency_cm-1": 861, "symmetry": "A", "area_percent_of_strongest": null, "kinetic_energy_and_motion": "O 97%; stretches Ge–O symmetrically"}, {"frequency_cm-1": 888, "symmetry": "B", "area_percent_of_strongest": null, "kinetic_energy_and_motion": "O 96%; stretches Ge–O antisymmetrically"}], "optical_modes_by_where_symmetry_allows_them": {"Raman and infrared": "14A + 16B"}, "mean_electronic_permittivity": 4.21}, "ground_state": {"method": "r²SCAN", "program": "dft", "energy_above_hull_meV_per_atom": 94, "magnetic_order": "none"}, "notes_on_the_results": {"notes": ["By the unsettled areas, the line of largest area above 50 cm⁻¹, at 487 cm⁻¹ and of symmetry A, has an efficiency of 131 × 10⁻⁹ per cm and steradian, and 14% of the area of all the transverse lines above 50 cm⁻¹. Together, they have 934 × 10⁻⁹ per cm and steradian.", "The line at 165 cm⁻¹ is 94% as strong as the strongest, so a small error could make them change places.", "No strongest line or area counts as a value, since the structure is unstable as calculated.", "In the vibration at 487 cm⁻¹, with the largest move of an atom taken as 0.1 Å, the first-order changes of length include 0.00 to +0.03 Å for Ge–O (1.75 to 1.77 Å long, and changing most at 1.77), 0.00 to +0.07 Å for Zr–O (2.05 to 2.22 Å long, and changing most at 2.22) and −0.09 to −0.08 Å for Sn–O (2.23 to 2.57 Å long).", "For the three strongest lines by the unsettled areas, the sites with at least 15% of the kinetic energy are: O4 (43%) and O2 (40%) in the A line at 487 cm⁻¹; O2 (38%), O4 (32%) and Ge (22%) in the A line at 165 cm⁻¹; O3 (33%), O1 (27%) and Ge (23%) in the A line at 137 cm⁻¹. An element's sites are numbered in the structure's order.", "An imaginary frequency means that in r²SCAN the crystal would distort along that vibration. Moving the atoms along the vibration at 41i cm⁻¹ would lower the space group to P1.", "Polar modes are given at their transverse frequencies, with only the Raman area that is scattered within about 15 cm⁻¹ of those. Their longitudinal and oblique waves scatter at other frequencies, up to 912 cm⁻¹, and are left out of the lines, the total and the shares."]}, "run_times": {"this_property": ["r²SCAN DFPT Γ-point phonons, permittivity and Born charges with their ground state (11 atoms, 64 k-points, further k-points of its own for the field's response): 47 s on 16 vCPUs (Intel Xeon).", "r²SCAN DFPT Raman tensors and χ⁽²⁾ with their ground state (11 atoms, 36 k-points, 80-point k-mesh for the density and further k-points of its own for the field's response): 1.7 min on 16 vCPUs (Intel Xeon).", "Together these used 40 vCPU-minutes."]}}